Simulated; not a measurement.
{"formula": "Mg3Cr2Al18", "space_group": "Fd-3m", "property": "electric field gradients and quadrupole couplings", "method": {"name": "r²SCAN", "program": "dft", "known_error": "In our tests on 74 crystals, none a known magnet or with a U, 83 quadrupole couplings lay typically 10% from the measured ones, but small ones can be far off, and in four salts with nearly degenerate d orbitals Fe's Mössbauer splittings were mostly 1.6 to 3 times too large."}, "notes": ["The gradients are for atoms at rest. Vzz is the tensor's principal value of largest size. A coupling is the size of eQVzz/h, for the isotope's tabulated quadrupole moment Q (Stone, IAEA, INDC(NDS)-0833, 2021). A site's number counts its element's sites in the structure's order.", "The gradients are those of the magnetic state, whose order, uneven filling of the orbitals or slight distortion can give a site a gradient or an asymmetry that the structure's symmetry forbids. Where it makes a site's atoms differ, the largest is given. An NQR line leaves out the hyperfine field of that order, which would split it.", "The remaining notes are on the crystal's structure and ground state.", "r²SCAN can give a metal moments that are too large, or that the real one lacks, and can choose the wrong order."], "caution": "Some of these results are doubtful; see the notes after them.", "structure": {"origin_choice": 2, "cell": {"a": 14.408}, "sites": [["Mg", "8a", 0.125, 0.125, 0.125], ["Mg", "16c", 0, 0, 0], ["Cr", "16d", 0.5, 0.5, 0.5], ["Al", "48f", 0.4879, 0.125, 0.125], ["Al", "96g", 0.058, 0.058, 0.3263]], "relaxed_in": "r²SCAN", "starting_structure": "a calculated one from the Materials Project"}, "values": {"sites": {"Mg1": {"Vzz_1e21_V_per_m2": 0.0}, "Mg2": {"Vzz_1e21_V_per_m2": 0.06, "asymmetry": 0.0, "isotope": "25Mg", "quadrupole_coupling_size_MHz": 0.275, "highest_NQR_line_MHz": 0.083}, "Cr": {"Vzz_1e21_V_per_m2": -1.53, "asymmetry": 0.0, "isotope": "53Cr", "quadrupole_coupling_size_MHz": 5.54, "highest_NQR_line_MHz": 2.77}, "Al1": {"Vzz_1e21_V_per_m2": -3.31, "asymmetry": 0.17, "Vzz_axis": "along ⟨110⟩ (towards a neighbouring Cr)", "isotope": "27Al", "quadrupole_coupling_size_MHz": 11.7, "highest_NQR_line_MHz": 3.5}, "Al2": {"Vzz_1e21_V_per_m2": 1.12, "asymmetry": 0.33, "Vzz_axis": "along ⟨110⟩", "isotope": "27Al", "quadrupole_coupling_size_MHz": 3.97, "highest_NQR_line_MHz": 1.17}}}, "ground_state": {"method": "r²SCAN", "program": "dft", "energy_above_hull_meV_per_atom": 0, "magnetic_order": "ferromagnetic"}, "notes_on_the_results": {"notes": ["By Löwdin's projections, Al1's p orbital along the axis of Vzz holds 0.82 electrons, and the two across it 0.66 each on average; Al2's p orbital along the axis of Vzz holds 0.78 electrons, and the two across it 0.79 each on average. These counts move charge from anions to cations, so they compare only between sites with like neighbours, and to about 0.03 electron. In our tests an imbalance of under 0.2 electron followed the gradient poorly.", "At Mg2 and Cr, a coarser mesh of k-points may change the gradient by up to a quarter, or by 0.04 × 10²¹ V/m² where it is small."]}, "run_times": {"this_property": ["r²SCAN single point with electric field gradients, 2 runs (46 atoms, spin-polarised): 27 s (5×5×5 k-mesh) and 34 s (4×4×4 k-mesh) on 16 vCPUs (AMD EPYC).", "r²SCAN single point (46 atoms, 5×5×5 k-mesh, spin-polarised): 25 s on 16 vCPUs (AMD EPYC).", "Together these used 23 vCPU-minutes."]}}